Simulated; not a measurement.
{"formula": "ZnSc2O4", "space_group": "Fd-3m", "property": "band gap", "method": {"name": "HSE06, without phonons or spin–orbit coupling, but for the values that name the coupling", "program": "dft"}, "values": {"band_gap_eV": 4.88, "gap_type": "direct", "valence_top_at": "Γ", "conduction_bottom_at": "Γ", "least_direct_gap_eV": 4.88, "band_gap_with_spin_orbit_eV": 4.88}, "structure": {"origin_choice": 2, "cell": {"a": 8.727}, "sites": [["Zn", "8a", 0.125, 0.125, 0.125], ["Sc", "16d", 0.5, 0.5, 0.5], ["O", "32e", 0.2587, 0.2587, 0.2587]], "relaxed_in": "r²SCAN", "starting_structure": "a calculated one from the Open Quantum Materials Database"}, "ground_state": {"method": "r²SCAN", "program": "dft", "energy_above_hull_meV_per_atom": 41, "band_gap_eV": 3.66, "magnetic_order": "none"}, "notes_on_the_results": {"notes": ["Spin–orbit coupling doesn't change the gap in r²SCAN on this structure, and so is taken not to change HSE06's."], "on_the_method": {"known_error": "In our tests on crystals other than halides to which it gave 4 to 6 eV, HSE06 missed 14 measured band gaps by 0.4 eV on average, nearly always too narrow, and 28 edges of absorption by as much, either way."}}, "run_times": {"this_property": ["HSE06 single point (14 atoms, 3×3×3 k-mesh): 7 s on 16 vCPUs (AMD EPYC).", "r²SCAN+SOC single point with band energies (14 atoms, 4×4×4 k-mesh, with a search for the band edges over many further k-points): 43 s on 16 vCPUs (Intel Xeon).", "Together these used 13 vCPU-minutes.", "Of these, the runs added for a study of the band edges with spin–orbit coupling (methods run: r²SCAN+SOC) used 11 vCPU-minutes.", "A calculation may also rest on runs that weren't added for it."]}}